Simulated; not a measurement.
{"formula": "Gd2YMg3AgAu2", "space_group": "Amm2", "property": "magnetic ground state among collinear orders", "method": {"name": "r²SCAN", "program": "dft", "known_error": "On compounds whose moments are Gd's in our tests, it told rightly whether a magnet has a net moment or is an antiferromagnet in 74 of 88, and gave a net moment to 14 of the 68 antiferromagnets. Its competing phases and elements may have used any of our builds. Put on one zero, their energies agreed within 0.13 meV per atom in nine of ten, but about one magnetic run in fifty ended in another state."}, "notes": ["The moments are spins alone, and a site's is that within a sphere whose radius is about 0.4 of its atom's shortest bond.", "The values with spin–orbit coupling rest on a further run, with no atom moved and the spins started along c. All the others leave it out.", "r²SCAN can choose the wrong magnetic order in a metal."], "caution": "Some of these results are doubtful; see the notes after them.", "values": {"magnetic_order": "antiferromagnetic", "kind_of_order_is_decided_in_this_method": true, "net_moment_μB_per_formula_unit": 0.0, "site_moments_μB": {"Gd": [7.23, -7.23], "Y": [0.04, -0.04]}, "with_spin_orbit": {"sizes_of_spin_moments_μB": {"Gd": 7.2}}, "without_it_on_the_same_k_points": {"sizes_of_spin_moments_μB": {"Gd": 7.24}}, "list_of_orders": [{"order": "the ground state's order (spins opposed in all of the Gd–Gd pairs at 4.01 Å, all at 4.07 Å and none at 5.53 Å)", "energy_meV_per_magnetic_atom": -35}, {"order": "spins opposed in none of the Gd–Gd pairs at 4.01 Å, all at 4.07 Å and all at 5.53 Å", "energy_meV_per_magnetic_atom": -21}, {"order": "spins opposed in half of the Gd–Gd pairs at 4.01 Å, all at 4.07 Å and all at 5.53 Å", "energy_meV_per_magnetic_atom": -17.2}, {"order": "spins opposed in all of the Gd–Gd pairs at 4.01 Å, none at 4.07 Å and all at 5.53 Å", "energy_meV_per_magnetic_atom": -16.0}, {"order": "parallel spins", "energy_meV_per_magnetic_atom": 0}]}, "structure": {"cell": {"a": 4.074, "b": 13.284, "c": 7.709}, "sites": [["Gd", "4d", 0, 0.2082, 0], ["Y", "2a", 0, 0, 0.3765], ["Mg", "2b", 0.5, 0, 0.04], ["Mg", "4e", 0.5, 0.1228, 0.6678], ["Ag", "2a", 0, 0, 0.7923], ["Au", "4e", 0.5, 0.1659, 0.293]], "relaxed_in": "r²SCAN", "starting_structure": "a calculated one from the Open Quantum Materials Database"}, "ground_state": {"method": "r²SCAN", "program": "dft", "energy_above_hull_meV_per_atom": 0}, "notes_on_the_results": {"notes": ["By their coarse meshes of k-points, the list's energies can be several meV off.", "Spins are opposed in all of the Gd–Gd pairs at 4.01 Å and in all at 4.07 Å. The spins form alternating (102) layers, 2.8 Å apart.", "This is the lowest state found from 12 collinear starts. The list's distances and energies, per Gd, are from rougher runs with fewer k-points, on the structure relaxed from parallel spins. With the full k-points, and relaxed only where that promised a gain, this state lies 26 meV per Gd below parallel spins. Relaxing this order promised next to no gain, so its structure is the one to which the parallel start relaxed. The list leaves out further states, from −5.5 up."]}}